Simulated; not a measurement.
{"formula": "Co6OF11", "space_group": "Amm2", "property": "refractive index and optical absorption", "method": {"name": "r²SCAN+U by independent particles, moved to HSE06's gap, without excitons, local fields, phonons or spin–orbit coupling", "program": "dft", "known_error": "We have no test on magnets, and in our tests on 54 other crystals with direct gaps over 1.2 eV, it missed the refractive index measured below the gap by 3% on average."}, "notes": ["In a magnet one shift for all transitions is crude, and those within an ion's own shell, which colour many such crystals, are missing.", "The onsets share the error of HSE06's gap. In our tests on 44 magnetic insulators of 3d metals, HSE06 missed the measured gap, mostly an edge of absorption, by 0.7 eV on average, and was usually too wide.", "Coordinates of k are in the reciprocal axes of the conventional cell.", "The remaining notes are on the crystal's structure and ground state.", "In our tests on five chlorides and bromides, the gap in r²SCAN with a U was up to 1.5 eV too narrow. We have tested no fluoride, whose gap may be several eV too narrow.", "r²SCAN+U can choose the wrong magnetic order, or give one to a crystal that really has none."], "structure": {"cell": {"a": 3.162, "b": 6.656, "c": 19.608}, "sites": [["Co", "2a", 0, 0, 0], ["Co", "2a", 0, 0, 0.3223], ["Co", "2a", 0, 0, 0.6607], ["Co", "2b", 0.5, 0, 0.151], ["Co", "2b", 0.5, 0, 0.491], ["Co", "2b", 0.5, 0, 0.8297], ["O", "2a", 0, 0, 0.0882], ["F", "2a", 0, 0, 0.2206], ["F", "2a", 0, 0, 0.4255], ["F", "2a", 0, 0, 0.5569], ["F", "2a", 0, 0, 0.764], ["F", "2a", 0, 0, 0.8979], ["F", "4e", 0.5, 0.195, 0.6601], ["F", "4e", 0.5, 0.1944, 0.9885], ["F", "4e", 0.5, 0.1973, 0.3258]], "relaxed_in": "r²SCAN+U (U = 2.3 eV on Co)", "starting_structure": "a calculated one from the Materials Project"}, "values": {"refractive_index_at_long_wavelengths": 1.69, "electronic_permittivity": 2.87, "refractive_index_at_589_nm": 1.79, "refractive_index_at_589_nm_by_polarisation": {"along a": 1.72, "along b": 1.6, "along c": 2.01}, "birefringence_at_long_wavelengths": 0.263, "birefringence_at_589_nm": 0.41, "abbe_number": null, "onset_of_direct_absorption_at_1_per_μm_eV": 2.41, "onset_above_band_gap_eV": 0.25, "onset_of_direct_absorption_at_10_per_μm_eV": 2.93, "direct_absorption_at_589_nm_per_μm": 0, "efficiency_of_an_ideal_solar_cell_0.5_μm_thick_by_direct_absorption_percent": 11.0}, "ground_state": {"method": "r²SCAN+U", "program": "dft", "energy_above_hull_meV_per_atom": 23, "magnetic_order": "ferrimagnetic"}, "notes_on_the_results": {"notes": ["Every transition is moved up by 1.10 eV, which makes the least direct gap 2.40 eV, as in HSE06. The band gap in HSE06 is 2.16 eV, and without phonons nothing is absorbed between the two. The calculated cell is nearly 3 copies of a smaller one, whose bands it folds together, so the least direct gap here may be an indirect gap of that smaller cell.", "The transition across r²SCAN+U's least direct gap, at the zone-boundary point k = (0.5, 0.5, 0.5) in this cell's folded zone, is weak: its Kane energy 2|p|²/m is 0.01 eV, as a mean over polarisations (0.00 along a, 0.03 along b and 0.01 along c). That is summed over the 3 transitions within about 0.03 eV of the lowest. No transition at that point up to 3.0 eV higher has a mean Kane energy of 1 eV.", "The polarisations' onsets lie close together: their spread, from where one reaches 1 per μm to where all do, is 0.07 eV.", "Up to 9 eV, the mean ε₂, smoothed by 0.1 eV, has 5 peaks, of which the lowest in energy and the most prominent are 2.2 at 3.3 eV, 1.7 at 4.0 eV, 0.77 at 5.3 eV and 0.60 at 6.0 eV.", "The mean index rises by 0.1080 from 656 to 486 nm, for an Abbe number of 7.3, which doesn't count, since the crystal absorbs at or near those wavelengths.", "Sunlight (AM1.5G) offers 11.4 mA/cm² above the band gap of 2.16 eV, of which a film 500 nm thick on a mirror, with no reflection at its front, absorbs 6.5 by direct transitions. With only the radiative loss of a perfect absorber with that gap, a film's efficiency would be 11.0%."]}, "run_times": {"this_property": ["HSE06 single point with band energies (18 atoms, 56 k-points, bands at 5 k-points, spin-polarised): 94 s on 16 vCPUs (Intel Xeon).", "r²SCAN+U single point with independent-particle optics (18 atoms, 192 k-points, 96-point k-mesh for the optics, 171 bands, k·p interpolation between the k-points, spin-polarised): 83 s on 16 vCPUs (Intel Xeon).", "r²SCAN+U single point with independent-particle optics (18 atoms, 192 k-points, 1 k-point for the optics, 53 empty bands, spin-polarised): 1.7 min on 16 vCPUs (Intel Xeon).", "Together these used 74 vCPU-minutes."]}}